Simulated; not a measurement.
{"film": "amorphous In–Ga–Zn oxide (In:Ga:Zn = 10:1:1)", "defect": "an oxygen vacancy", "method": "Plane-wave PAW DFT in VASP 6.6.1, with the potentials In_d, Ga_d_GW, Zn, O and H, at 450 eV, in a periodic amorphous cell of about 72 metal atoms, made self-consistent at the one k-point (¼, ¼, ¼). Each run begins with a rough one in PBEsol, which in a charged cell gives a BRMIX warning, as it starts from neutral atoms. Every run is a single point at a structure that r²SCAN relaxed in our DFT code, in a cell that a learned potential had quenched. A defect's structure is a minimum from a search about one site. It needn't be the lowest there, nor its charge the stable one. The cell has one defect for about 100 O, and a uniform background cancels any charge. Its O are matched to the perfect film's by the least movement, which also names any vacant site, and a distance from the defect is from the nearest of that site and its H. The O K edge is the absorption of X-rays by one O's 1s electron, in the dipole approximation, as the mean of three polarisations. The cell is made self-consistent, without spin, with a whole 1s electron or half of one taken from that O and from the cell, in the meta-GGA r²SCAN or LAK. With that density held, the empty levels are found at four special k-points. A line's energy is its level, plus the cost in total energy of the whole hole in the same functional, plus one constant for each method, which puts crystalline ZnO's highest peak at 537.6 eV, the median of seven published spectra, which span 1.1 eV. Lines are Gaussians, 1 eV wide at half height, and there are no vibrations or excitations of a second electron. Everything is for 528 to 548 eV. The edge is where the cross-section first reaches 0.25 Mb, the mean energy is weighted by it, and a peak is a maximum that stands out by 3% of the highest. An initial-state shift is the depth of r²SCAN's 1s level with no hole, less the mean in the perfect cell. For that, the levels of the half of the atoms that lie furthest from the defect are aligned with the perfect cell's. The O is the hydroxyl's, or at a vacancy the one within 4 Å whose level the vacancy changes most, up or down. It's compared with the O at the same site of the perfect film. A film's spectrum would be the mean over all its O. In, Ga and Zn count as bonded to O within 2.65, 2.35 and 2.5 Å, and to H within 2.45, 2.2 and 2.25, and H to O within 1.3.", "film's_making": "The film is modelled by 7 cubic, periodic and stoichiometric cells of 177 atoms, with no surface and no hydrogen of their own. A learned potential cooled each from a melt, at 30 K/ps from 1,900 to 700 K, at no pressure. Most compositions were cooled more slowly, but those like this one then tend to crystallise. 1 more of this film's cells was dropped for beginning to crystallise. r²SCAN relaxed the cells to zero pressure, though a cube keeps a shear stress of about 1 GPa, and aged them: it put a vacancy (neutral, and +2) or a proton at each O, or a hydride beside each metal atom, relaxed, undid that and relaxed again, and kept any form that was over 0.04 eV lower with no O–O or metal–metal bond. A wider search can still find lower ones. A sputtered or ALD film isn't made so, and its structure may differ.", "known_errors": "At three sites in r²SCAN with a whole hole, a 3×3×3 mesh in place of the four k-points changed the cross-section by 1% on average, and moved the edge and peaks by at most 0.1 eV, though a faint peak can come or go. No larger cell was tried, and no second code has repeated a spectrum.", "lab_check": "Six measured peaks of crystalline β-Ga₂O₃, In₂O₃ and Mg(OH)₂ were compared with our nearest ones. On the scale that we had fixed beforehand, from the highest peaks of ZnO and MgO, r²SCAN's with a whole hole were 1.0 eV off on average, or 30% of the peaks' spacing, which misses our bar of 15%. That matched different peaks of MgO, so after seeing the spectra we set the scale here on ZnO alone. On it the miss is 0.5 eV (15%) with a whole hole in either functional, which is no fresh test. Half a hole does as well on the oxides, but gives no separate first peak in the hydroxide. The heights weren't checked, and we found no measured spectrum of a film like these or of a defect.", "series": "O K edges: oxygen vacancies in amorphous In–Ga–Zn oxide (In:Ga:Zn = 10:1:1)", "cell": {"name": "cell 6, site 125", "atoms_with_no_defect": "In60 Ga6 Zn6 O105", "side_Å": 13.31, "film's_density_g/cm³": 6.57}, "charge": "0", "metals_about_the_vacant_site_in_the_perfect_film": "In4", "atoms_within_4_Å_of_the_defect_or_described_below,_by_their_numbers_in_this_cell,_xyz_in_Å": "the vacant site: 0.00 0.00 0.00; In 6: -1.33 0.04 -0.29; In 52: 1.18 1.14 1.34; In 22: 0.36 -1.99 0.96; O 95: 2.24 0.92 -0.54; In 41: 1.60 -0.61 -1.82; O 100: -0.13 0.05 -2.74; O 152: 0.97 -0.69 2.47; O 160: -2.16 0.27 1.78; O 135: -1.94 1.96 -0.80; O 161: 1.49 -2.40 -0.80; O 77: -1.72 -2.40 1.10; O 175: -2.59 -1.19 -1.43; O 126: 1.00 3.17 0.55; O 115: 0.49 1.92 3.19; In 10: -1.09 0.56 3.55; In 24: -0.94 3.73 -0.20; In 48: 2.13 2.99 -1.33", "about_this_form": ["In r²SCAN this form's highest filled level lies over the conduction edge or within 0.3 eV of it, so in a larger cell the band may take its electrons."], "O": "atom 135", "is": "the most changed O within 4 Å", "neighbours_(and_how_many_O_each_metal_has)": "In at 2.08 Å (3 O), In at 2.12 Å (5 O), In at 2.26 Å (5 O), In at 2.52 Å (6 O)", "from_the_defect_Å": 2.87, "in_the_perfect_film": "Ga at 1.99 Å (5 O), In at 2.10 Å (5 O), In at 2.16 Å (5 O), In at 2.48 Å (6 O)", "moved_from_there_Å": 0.38, "initial-state_shift_in_r²SCAN_eV": -0.16, "of_which_the_change_from_the_perfect_film_eV": -0.41, "absorption_in_the_perfect_film": {"cross-section_in_Mb_at_every_0.5_eV_from_528_eV": {"r²SCAN, whole hole": "0.00 0.00 0.00 0.00 0.00 0.01 0.04 0.11 0.23 0.42 0.72 1.03 1.14 1.06 0.95 0.89 0.88 0.93 0.90 0.80 0.69 0.54 0.43 0.37 0.39 0.40 0.37 0.35 0.33 0.31 0.29 0.30 0.31 0.30 0.31 0.35 0.37 0.36 0.35 0.38 0.43", "r²SCAN, half a hole": "0.00 0.00 0.00 0.00 0.02 0.04 0.09 0.16 0.25 0.41 0.67 0.95 1.07 1.00 0.99 1.00 1.07 1.19 1.26 1.18 0.94 0.72 0.55 0.52 0.53 0.51 0.47 0.44 0.39 0.34 0.34 0.36 0.34 0.34 0.38 0.40 0.40 0.38 0.40 0.44 0.47", "LAK, whole hole": "0.00 0.00 0.00 0.00 0.00 0.02 0.05 0.12 0.23 0.41 0.70 1.00 1.13 1.07 0.96 0.90 0.86 0.87 0.83 0.74 0.65 0.52 0.40 0.35 0.37 0.38 0.36 0.34 0.33 0.30 0.28 0.29 0.31 0.30 0.30 0.34 0.36 0.35 0.34 0.37 0.41"}, "peaks_in_eV_(and_Mb)": {"r²SCAN, whole hole": "534.0 (1.14), 536.6 (0.94)", "r²SCAN, half a hole": "533.9 (1.07), 537.0 (1.26)", "LAK, whole hole": "534.1 (1.13), 540.4 (0.39)"}, "edge_eV": {"r²SCAN, whole hole": 532.07, "r²SCAN, half a hole": 532.0, "LAK, whole hole": 532.08}, "mean_energy_eV": {"r²SCAN, whole hole": 538.22, "r²SCAN, half a hole": 538.37, "LAK, whole hole": 538.2}}, "absorption_with_the_defect": {"cross-section_in_Mb_at_every_0.5_eV_from_528_eV": {"r²SCAN, whole hole": "0.00 0.00 0.00 0.01 0.03 0.08 0.19 0.32 0.52 0.74 0.80 0.74 0.71 0.70 0.80 0.94 0.97 0.80 0.60 0.49 0.54 0.66 0.68 0.61 0.53 0.48 0.43 0.41 0.36 0.31 0.31 0.34 0.32 0.29 0.27 0.26 0.25 0.27 0.29 0.31 0.32", "r²SCAN, half a hole": "0.00 0.00 0.01 0.04 0.08 0.17 0.28 0.39 0.58 0.76 0.78 0.75 0.73 0.78 0.95 1.14 1.11 0.90 0.70 0.66 0.77 0.86 0.84 0.77 0.69 0.61 0.57 0.50 0.41 0.39 0.41 0.40 0.36 0.34 0.31 0.28 0.29 0.32 0.34 0.35 0.34", "LAK, whole hole": "0.00 0.00 0.00 0.01 0.03 0.09 0.19 0.32 0.51 0.72 0.77 0.72 0.71 0.72 0.81 0.92 0.94 0.76 0.56 0.47 0.52 0.63 0.65 0.59 0.51 0.46 0.42 0.40 0.36 0.31 0.31 0.33 0.31 0.28 0.27 0.26 0.25 0.26 0.28 0.30 0.31"}, "peaks_in_eV_(and_Mb)": {"r²SCAN, whole hole": "532.9 (0.81), 535.8 (0.98), 538.8 (0.69), 543.6 (0.34)", "r²SCAN, half a hole": "532.8 (0.78), 535.7 (1.17), 538.6 (0.87)", "LAK, whole hole": "532.8 (0.77), 535.8 (0.95), 538.8 (0.66)"}, "edge_eV": {"r²SCAN, whole hole": 531.23, "r²SCAN, half a hole": 530.86, "LAK, whole hole": 531.24}, "mean_energy_eV": {"r²SCAN, whole hole": 537.98, "r²SCAN, half a hole": 538.03, "LAK, whole hole": 537.96}}, "change_from_the_perfect_film_eV": {"edge": {"r²SCAN, whole hole": -0.84, "r²SCAN, half a hole": -1.14, "LAK, whole hole": -0.84}, "mean energy": {"r²SCAN, whole hole": -0.24, "r²SCAN, half a hole": -0.35, "LAK, whole hole": -0.24}}, "run_times": ["r²SCAN ground state, with core levels and field gradients, in VASP, 2 runs (176 to 177 atoms): 782 to 793 s each on 16 vCPUs (AMD EPYC).", "r²SCAN single point with a core hole, and its absorption at that density, in VASP, 2 runs (176 to 177 atoms): 2,900 to 3,169 s each on 16 vCPUs (AMD EPYC).", "r²SCAN single point with half a core hole, and its absorption at that density, in VASP, 2 runs (176 to 177 atoms): 1,953 to 3,378 s each on 16 vCPUs (AMD EPYC).", "LAK single point with a core hole, and its absorption at that density, in VASP, 2 runs (176 to 177 atoms): 2,218 to 3,123 s each on 16 vCPUs (AMD EPYC, Intel Xeon).", "LAK ground state, with core levels and field gradients, in VASP, 2 runs (176 to 177 atoms): 716 to 932 s each on 16 vCPUs (AMD EPYC, Intel Xeon)."]}